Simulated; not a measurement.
{"formula": "Ca3SbBr3", "space_group": "Pm-3m", "property": "effective masses", "method": {"name": "r²SCAN+rVV10 without spin–orbit coupling or phonons, as the bare bands' conductivity masses, averaged over each edge's carriers at 300 K", "program": "The DFT code and BoltzTraP2 26.3.1", "known_error": "In our tests against HSE06 with spin–orbit coupling, r²SCAN's mean masses were 8% off for the electrons of 12 semiconductors and 13% off for the holes of nine, which were mostly too light."}, "notes": ["The distance to the next band is the least at one k-point, among the states within 0.1 eV of the edge.", "Spin–orbit coupling on its heavy atoms can change the masses markedly.", "Spin–orbit coupling splits a degenerate valence top, and in our tests on nine cubic crystals made the holes' density-of-states mass 1.8 times lighter.", "The remaining notes are on the crystal's structure and ground state.", "The gap in r²SCAN+rVV10 is typically 20 to 30% too narrow, by our tests.", "With spin–orbit coupling a gap in r²SCAN+rVV10 is usually too narrow, so it needn't be nearer the real one than the gap without."], "values": {"electron_mass_mₑ": 0.52, "electron_density_of_states_mass_mₑ": 1.3, "effective_density_of_conduction_states_at_300_K_per_cm3": 3.6e+19, "conduction_bottom_at": "Γ", "distance_to_the_next_conduction_band_eV": 0.0, "hole_mass_mₑ": 0.5, "hole_density_of_states_mass_mₑ": 0.97, "effective_density_of_valence_states_at_300_K_per_cm3": 2.4e+19, "valence_top_at": "Γ", "distance_to_the_next_valence_band_eV": 0.0}, "structure": {"cell": {"a": 6.065}, "sites": [["Ca", "3c", 0, 0.5, 0.5], ["Sb", "1b", 0.5, 0.5, 0.5], ["Br", "3d", 0.5, 0, 0]], "relaxed_in": "r²SCAN+rVV10", "starting_structure": "a calculated one, made by putting other elements into a structure from the Materials Project or the Crystallography Open Database and relaxing it with the learned potential PET-OMat"}, "ground_state": {"method": "r²SCAN+rVV10", "program": "dft", "energy_above_hull_meV_per_atom": 0, "magnetic_order": "none"}, "notes_on_the_results": {"notes": ["Three bands meet at the conduction bottom, to within 5 meV.", "Three bands meet at the valence top, to within 5 meV."]}, "run_times": {"this_property": ["r²SCAN+rVV10 single point with band energies, 4 runs (7 atoms, 54 k-points): from 12 s (bands at 19 k-points) to 18 s (bands at 57 k-points) on 4 vCPUs (Intel Xeon), summing to 59 s.", "r²SCAN+rVV10 single point with band energies, 2 runs (7 atoms, 54 k-points, bands at 320 k-points): 10 to 11 s each on 16 vCPUs (Intel Xeon).", "BoltzTraP2, band interpolation and Boltzmann transport (7 atoms, 6 bands, 210 irreducible k-points): 5 s on 4 vCPUs (Intel Xeon).", "Together these used 9.9 vCPU-minutes."]}}